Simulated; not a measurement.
{"series": "dissociative adsorption, as the reaction changes (crystal: Ge; face: (111)-2×2 with adatoms; cover of the other sites: none; at an adatom and the nearest rest atom (bare Ge and bare Ge))", "what_changes": "the reaction", "about": "These values are gathered from the members' own records, and the series may have further members that aren't given here. A pair of members is compared in the methods that have both. The methods disagree on it if two put it in opposite orders, each by more than any stated margin, and it's otherwise too close to tell if one is within that margin. Signs are counted likewise. A percentage is null where the mean size is within the margin. Agreement between methods doesn't show that they're right.", "quantities": [{"quantity": "the barrier from the lowest earlier minimum on the surface to the saddle, in eV"}, {"quantity": "the largest rise on the whole way from the reactants to the products, any desorption included, in eV"}, {"quantity": "the saddle's energy from the gas, in eV"}, {"quantity": "the adsorption energy, in eV", "methods_and_checks": ["Plane-wave PAW DFT on slabs in the DFT code, with no zero-point terms. A learned potential proposed the structures, r²SCAN+rVV10 converged them, and any other method is a single point on those. This sort of step missed our check against measurements. Against 3 measured activation energies of hydrides' and HCl's sticking on Si(001) and Ge(001), with zero-point terms added and the lowest of our mechanisms for each, r²SCAN+rVV10 was off by 0.33 eV on average (98% of their mean size), and too low in each. On the same structures the error was 0.26 eV (77%) in HSE06-D3(BJ), 0.21 eV (62%) in rev-vdW-DF2, 0.19 eV (57%) in RPBE. An apparent activation energy of sticking is only a rough measure of the saddle's energy from the gas. RPBE has no dispersion term, so can put a state that dispersion binds, as it does a large adsorbed molecule, far too high. The methods' agreement is therefore also counted without it."], "members": [{"member": "Al(CH₃)₃(g) → Al(CH₃)₂* + CH₃*", "note": "Its own record lists a doubt. In its lowest product a bond of the surface's own has opened. Its reaction energy is for the product in which Al(CH₃)₂ goes to the Ge adatom and CH₃ to the Ge rest atom, and its other values are for a path on which Al(CH₃)₂ goes to the Ge rest atom and CH₃ to the Ge adatom.", "r²SCAN+rVV10": -0.97, "HSE06-D3(BJ)": -1.1, "rev-vdW-DF2": -0.8, "RPBE": -0.09}, {"member": "AlCl₃(g) → AlCl₂* + Cl*", "note": "Its own record lists a doubt. In its lowest product a bond of the surface's own has opened. Its reaction energy is for the product in which AlCl₂ goes to the Ge adatom and Cl to the Ge rest atom, and its other values are for a path on which AlCl₂ goes to the Ge rest atom and Cl to the Ge adatom.", "r²SCAN+rVV10": -1.63, "HSE06-D3(BJ)": -1.86, "rev-vdW-DF2": -1.43, "RPBE": -0.71}, {"member": "AsCl₃(g) → AsCl₂* + Cl*", "r²SCAN+rVV10": -0.64, "HSE06-D3(BJ)": -0.86, "rev-vdW-DF2": -0.64, "RPBE": 0.12}, {"member": "AsH₂C(CH₃)₃(g) → AsHC(CH₃)₃* + H*", "note": "Its reaction energy is for the product in which AsHC(CH₃)₃ goes to the Ge adatom and H to the Ge rest atom, and its other values are for a path on which AsHC(CH₃)₃ goes to the Ge rest atom and H to the Ge adatom.", "r²SCAN+rVV10": -0.54, "HSE06-D3(BJ)": -0.84, "rev-vdW-DF2": -0.34, "RPBE": 0.42}, {"member": "AsH₃(g) → AsH₂* + H*", "r²SCAN+rVV10": -0.28, "HSE06-D3(BJ)": -0.41, "rev-vdW-DF2": -0.26, "RPBE": 0.13}, {"member": "B(CH₃)₃(g) → B(CH₃)₂* + CH₃*", "note": "In its lowest product a fragment is also bonded to a further atom of the surface, and other members may have missed such a form. Its reaction energy is for the product in which B(CH₃)₂ goes to the Ge adatom and CH₃ to the Ge rest atom, and its other values are for a path on which B(CH₃)₂ goes to the Ge rest atom and CH₃ to the Ge adatom.", "r²SCAN+rVV10": -0.45, "HSE06-D3(BJ)": -0.54, "rev-vdW-DF2": -0.38, "RPBE": 0.4}, {"member": "BCl₃(g) → BCl₂* + Cl*", "r²SCAN+rVV10": -1.0, "HSE06-D3(BJ)": -1.18, "rev-vdW-DF2": -0.84, "RPBE": -0.03}, {"member": "BH₃(g) → BH₂* + H*", "note": "Its own record lists a doubt. In its lowest product a fragment is also bonded to a further atom of the surface, and other members may have missed such a form. Its reaction energy is for the product in which BH₂ goes to the Ge adatom and H to the Ge rest atom, and its other values are for a path on which BH₂ goes to the Ge rest atom and H to the Ge adatom.", "r²SCAN+rVV10": -1.26, "HSE06-D3(BJ)": -1.29, "rev-vdW-DF2": -1.12, "RPBE": -0.86}, {"member": "B₂H₆(g) → BH₃* + BH₃(g)", "r²SCAN+rVV10": -0.29, "HSE06-D3(BJ)": -0.37, "rev-vdW-DF2": -0.28, "RPBE": 0.16}, {"member": "Ga(CH₃)₃(g) → Ga(CH₃)₂* + CH₃*", "note": "Its reaction energy is for the product in which Ga(CH₃)₂ goes to the Ge adatom and CH₃ to the Ge rest atom, and its other values are for a path on which Ga(CH₃)₂ goes to the Ge rest atom and CH₃ to the Ge adatom.", "r²SCAN+rVV10": -0.85, "HSE06-D3(BJ)": -0.95, "rev-vdW-DF2": -0.68, "RPBE": 0.08}, {"member": "Ga(C₂H₅)₃(g) → Ga(C₂H₅)₂* + C₂H₅*", "note": "Its own record lists a doubt. In its lowest product a bond of the surface's own has opened. Its reaction energy is for the product in which Ga(C₂H₅)₂ goes to the Ge adatom and C₂H₅ to the Ge rest atom, and its other values are for a path on which Ga(C₂H₅)₂ goes to the Ge rest atom and C₂H₅ to the Ge adatom.", "r²SCAN+rVV10": -1.17, "HSE06-D3(BJ)": -1.32, "rev-vdW-DF2": -1.02, "RPBE": 0.21}, {"member": "GaCl₃(g) → GaCl₂* + Cl*", "r²SCAN+rVV10": -1.83, "HSE06-D3(BJ)": -2.02, "rev-vdW-DF2": -1.62, "RPBE": -0.81}, {"member": "GeCl₄(g) → GeCl₃* + Cl*", "note": "Its own record lists a doubt.", "HSE06-D3(BJ)": -0.73, "rev-vdW-DF2": -0.5, "RPBE": 0.5}, {"member": "GeH₃CH₃(g) → GeH₂CH₃* + H*", "note": "Its own record lists a doubt.", "r²SCAN+rVV10": -0.31, "HSE06-D3(BJ)": -0.44, "rev-vdW-DF2": -0.29, "RPBE": 0.18}, {"member": "GeH₃Cl(g) → GeH₃* + Cl*", "r²SCAN+rVV10": -0.38, "rev-vdW-DF2": -0.35, "RPBE": 0.19}, {"member": "GeH₃C₄H₉(g) → GeH₂C₄H₉* + H*", "r²SCAN+rVV10": -0.49, "HSE06-D3(BJ)": -0.66, "rev-vdW-DF2": -0.47, "RPBE": 0.33}, {"member": "GeH₃SiH₃(g) → GeH₂SiH₃* + H*", "note": "Its own record lists a doubt.", "r²SCAN+rVV10": -0.37, "HSE06-D3(BJ)": -0.56, "rev-vdW-DF2": -0.36, "RPBE": 0.21}, {"member": "GeH₃SiH₃(g) → GeH₃* + SiH₃*", "note": "Its own record lists a doubt.", "r²SCAN+rVV10": -0.37, "HSE06-D3(BJ)": -0.56, "rev-vdW-DF2": -0.35, "RPBE": 0.22}, {"member": "GeH₄(g) → GeH₃* + H*", "r²SCAN+rVV10": -0.27, "HSE06-D3(BJ)": -0.39, "rev-vdW-DF2": -0.25, "RPBE": 0.14}, {"member": "Ge₂H₆(g) → GeH₃* + GeH₃*", "r²SCAN+rVV10": -0.38, "HSE06-D3(BJ)": -0.59, "rev-vdW-DF2": -0.37, "RPBE": 0.22}, {"member": "Ge₂H₆(g) → Ge₂H₅* + H*", "note": "Its own record lists a doubt. Its reaction energy is for the product in which Ge₂H₅ goes to the Ge rest atom and H to the Ge adatom, and its other values are for a path on which Ge₂H₅ goes to the Ge adatom and H to the Ge rest atom.", "r²SCAN+rVV10": -0.36, "HSE06-D3(BJ)": -0.56, "rev-vdW-DF2": -0.35, "RPBE": 0.19}, {"member": "H₂O(g) → OH* + H*", "r²SCAN+rVV10": -0.28, "HSE06-D3(BJ)": -0.29, "rev-vdW-DF2": -0.24, "RPBE": -0.04}, {"member": "H₂S(g) → SH* + H*", "r²SCAN+rVV10": -0.31, "HSE06-D3(BJ)": -0.38, "rev-vdW-DF2": -0.27, "RPBE": 0.09}, {"member": "H₂Se(g) → SeH* + H*", "r²SCAN+rVV10": -0.35, "HSE06-D3(BJ)": -0.46, "rev-vdW-DF2": -0.31, "RPBE": 0.09}, {"member": "In(CH₃)₃(g) → In(CH₃)₂* + CH₃*", "r²SCAN+rVV10": -0.95, "HSE06-D3(BJ)": -1.07, "rev-vdW-DF2": -0.76, "RPBE": 0.01}, {"member": "InCl₃(g) → InCl₂* + Cl*", "note": "Its own record lists a doubt.", "r²SCAN+rVV10": -2.08, "HSE06-D3(BJ)": -2.3, "rev-vdW-DF2": -1.86, "RPBE": -1.02}, {"member": "NH₃(g) → NH₂* + H*", "r²SCAN+rVV10": -0.45, "HSE06-D3(BJ)": -0.47, "rev-vdW-DF2": -0.38, "RPBE": -0.12}, {"member": "P(SiH₃)₃(g) → P(SiH₃)₂* + SiH₃*", "r²SCAN+rVV10": -0.68, "HSE06-D3(BJ)": -1.14, "rev-vdW-DF2": -0.58, "RPBE": 0.58}, {"member": "PCl₃(g) → PCl₂* + Cl*", "note": "Its own record lists a doubt. Its reaction energy is for the product in which PCl₂ goes to the Ge rest atom and Cl to the Ge adatom, and its other values are for a path on which PCl₂ goes to the Ge adatom and Cl to the Ge rest atom.", "r²SCAN+rVV10": -0.59, "HSE06-D3(BJ)": -0.79, "rev-vdW-DF2": -0.57, "RPBE": 0.27}, {"member": "PH₂C(CH₃)₃(g) → PHC(CH₃)₃* + H*", "note": "Its reaction energy is for the product in which PHC(CH₃)₃ goes to the Ge adatom and H to the Ge rest atom, and its other values are for a path on which PHC(CH₃)₃ goes to the Ge rest atom and H to the Ge adatom.", "r²SCAN+rVV10": -0.82, "HSE06-D3(BJ)": -1.08, "rev-vdW-DF2": -0.61, "RPBE": 0.19}, {"member": "PH₂C(CH₃)₃(g) → PH₂* + C(CH₃)₃*", "note": "Its own record lists a doubt.", "r²SCAN+rVV10": -0.82, "HSE06-D3(BJ)": -1.08, "rev-vdW-DF2": -0.61, "RPBE": 0.19}, {"member": "PH₃(g) → PH₂* + H*", "r²SCAN+rVV10": -0.24, "HSE06-D3(BJ)": -0.42, "rev-vdW-DF2": -0.09, "RPBE": 0.33}, {"member": "Sb(CH₃)₃(g) → Sb(CH₃)₂* + CH₃*", "note": "Its own record lists a doubt.", "r²SCAN+rVV10": -0.83, "HSE06-D3(BJ)": -1.19, "rev-vdW-DF2": -0.58, "RPBE": 0.19}, {"member": "SbCl₃(g) → SbCl₂* + Cl*", "r²SCAN+rVV10": -0.74, "HSE06-D3(BJ)": -1.05, "rev-vdW-DF2": -0.74, "RPBE": 0.04}, {"member": "SbH₃(g) → SbH₂* + H*", "note": "Its own record lists a doubt.", "r²SCAN+rVV10": -0.33, "HSE06-D3(BJ)": -0.5, "rev-vdW-DF2": -0.3, "RPBE": 0.14}, {"member": "Si(SiH₃)₄(g) → Si(SiH₃)₃* + SiH₃*", "note": "Its reaction energy is for the product in which Si(SiH₃)₃ goes to the Ge rest atom and SiH₃ to the Ge adatom, and its other values are for a path on which Si(SiH₃)₃ goes to the Ge adatom and SiH₃ to the Ge rest atom.", "r²SCAN+rVV10": -0.57, "HSE06-D3(BJ)": -0.89, "rev-vdW-DF2": -0.56, "RPBE": 0.38}, {"member": "SiCl₄(g) → SiCl₃* + Cl*", "r²SCAN+rVV10": -0.48, "HSE06-D3(BJ)": -0.67, "rev-vdW-DF2": -0.44, "RPBE": 0.25}, {"member": "SiF₄(g) → SiF₃* + F*", "note": "Its own record lists a doubt.", "r²SCAN+rVV10": -0.25, "HSE06-D3(BJ)": -0.3, "rev-vdW-DF2": -0.2, "RPBE": 0.13}, {"member": "SiHCl₃(g) → SiCl₃* + H*", "r²SCAN+rVV10": -0.41, "HSE06-D3(BJ)": -0.6, "rev-vdW-DF2": -0.39, "RPBE": 0.21}, {"member": "SiHCl₃(g) → SiHCl₂* + Cl*", "note": "Its reaction energy is for the product in which SiHCl₂ goes to the Ge rest atom and Cl to the Ge adatom, and its other values are for a path on which SiHCl₂ goes to the Ge adatom and Cl to the Ge rest atom.", "r²SCAN+rVV10": -0.46, "HSE06-D3(BJ)": -0.64, "rev-vdW-DF2": -0.41, "RPBE": 0.29}, {"member": "SiH₂Br₂(g) → SiH₂Br* + Br*", "r²SCAN+rVV10": -0.44, "HSE06-D3(BJ)": -0.68, "rev-vdW-DF2": -0.42, "RPBE": 0.25}, {"member": "SiH₂Cl₂(g) → SiHCl₂* + H*", "r²SCAN+rVV10": -0.38, "HSE06-D3(BJ)": -0.56, "rev-vdW-DF2": -0.37, "RPBE": 0.19}, {"member": "SiH₂Cl₂(g) → SiH₂Cl* + Cl*", "r²SCAN+rVV10": -0.38, "HSE06-D3(BJ)": -0.56, "rev-vdW-DF2": -0.37, "RPBE": 0.19}, {"member": "SiH₂I₂(g) → SiH₂I* + I*", "r²SCAN+rVV10": -0.55, "HSE06-D3(BJ)": -0.82, "RPBE": 0.2}, {"member": "SiH₃CH₃(g) → SiH₂CH₃* + H*", "note": "Its own record lists a doubt.", "r²SCAN+rVV10": -0.28, "HSE06-D3(BJ)": -0.4, "rev-vdW-DF2": -0.26, "RPBE": 0.14}, {"member": "SiH₃CH₃(g) → SiH₃* + CH₃*", "r²SCAN+rVV10": -0.33, "HSE06-D3(BJ)": -0.46, "rev-vdW-DF2": -0.31, "RPBE": 0.19}, {"member": "SiH₃Cl(g) → SiH₂Cl* + H*", "r²SCAN+rVV10": -0.34, "HSE06-D3(BJ)": -0.47, "rev-vdW-DF2": -0.31, "RPBE": 0.19}, {"member": "SiH₃Cl(g) → SiH₃* + Cl*", "r²SCAN+rVV10": -0.34, "HSE06-D3(BJ)": -0.47, "rev-vdW-DF2": -0.32, "RPBE": 0.19}, {"member": "SiH₄(g) → SiH₃* + H*", "r²SCAN+rVV10": -0.25, "HSE06-D3(BJ)": -0.37, "rev-vdW-DF2": -0.24, "RPBE": 0.14}, {"member": "Si₂Cl₆(g) → SiCl₃* + SiCl₃*", "HSE06-D3(BJ)": -0.73, "rev-vdW-DF2": -0.48, "RPBE": 0.28}, {"member": "Si₂Cl₆(g) → Si₂Cl₅* + Cl*", "note": "Its own record lists a doubt. Its reaction energy is for the product in which Si₂Cl₅ goes to the Ge rest atom and Cl to the Ge adatom, and its other values are for a path on which Si₂Cl₅ goes to the Ge adatom and Cl to the Ge rest atom.", "r²SCAN+rVV10": -0.51, "HSE06-D3(BJ)": -0.73, "rev-vdW-DF2": -0.47, "RPBE": 0.27}, {"member": "Si₂H₆(g) → SiH₃* + SiH₃*", "r²SCAN+rVV10": -0.35, "HSE06-D3(BJ)": -0.54, "rev-vdW-DF2": -0.35, "RPBE": 0.21}, {"member": "Si₂H₆(g) → Si₂H₅* + H*", "note": "Its own record lists a doubt.", "r²SCAN+rVV10": -0.36, "HSE06-D3(BJ)": -0.54, "rev-vdW-DF2": -0.36, "RPBE": 0.2}, {"member": "Si₃H₈(g) → SiH(SiH₃)₂* + H*", "r²SCAN+rVV10": -0.46, "HSE06-D3(BJ)": -0.71, "rev-vdW-DF2": -0.44, "RPBE": 0.28}, {"member": "Si₃H₈(g) → Si₂H₅* + SiH₃*", "r²SCAN+rVV10": -0.46, "HSE06-D3(BJ)": -0.71, "rev-vdW-DF2": -0.46, "RPBE": 0.27}, {"member": "Si₃H₈(g) → Si₃H₇* + H*", "r²SCAN+rVV10": -0.46, "HSE06-D3(BJ)": -0.71, "rev-vdW-DF2": -0.46, "RPBE": 0.28}, {"member": "Si₄H₁₀(g) → Si₂H₅* + Si₂H₅*", "r²SCAN+rVV10": -0.57, "HSE06-D3(BJ)": -0.9, "rev-vdW-DF2": -0.56, "RPBE": 0.35}, {"member": "SnCl₄(g) → SnCl₃* + Cl*", "r²SCAN+rVV10": -1.22, "HSE06-D3(BJ)": -1.46, "rev-vdW-DF2": -1.1, "RPBE": -0.07}, {"member": "SnH₄(g) → SnH₃* + H*", "note": "Its own record lists a doubt.", "r²SCAN+rVV10": -0.31, "HSE06-D3(BJ)": -0.46, "rev-vdW-DF2": -0.28, "RPBE": 0.16}]}, {"quantity": "the reaction energy, in eV", "methods_and_checks": ["Plane-wave PAW DFT on slabs in the DFT code, with no zero-point terms. A learned potential proposed the structures, r²SCAN+rVV10 converged them, and any other method is a single point on those. This sort of step missed our check against measurements. Against 3 measured activation energies of hydrides' and HCl's sticking on Si(001) and Ge(001), with zero-point terms added and the lowest of our mechanisms for each, r²SCAN+rVV10 was off by 0.33 eV on average (98% of their mean size), and too low in each. On the same structures the error was 0.26 eV (77%) in HSE06-D3(BJ), 0.21 eV (62%) in rev-vdW-DF2, 0.19 eV (57%) in RPBE. An apparent activation energy of sticking is only a rough measure of the saddle's energy from the gas. RPBE has no dispersion term, so can put a state that dispersion binds, as it does a large adsorbed molecule, far too high. The methods' agreement is therefore also counted without it."], "members": [{"member": "Al(CH₃)₃(g) → Al(CH₃)₂* + CH₃*", "note": "Its own record lists a doubt. In its lowest product a bond of the surface's own has opened. Its reaction energy is for the product in which Al(CH₃)₂ goes to the Ge adatom and CH₃ to the Ge rest atom, and its other values are for a path on which Al(CH₃)₂ goes to the Ge rest atom and CH₃ to the Ge adatom.", "r²SCAN+rVV10": -1.67, "HSE06-D3(BJ)": -1.89, "rev-vdW-DF2": -1.23, "RPBE": -0.49}, {"member": "AlCl₃(g) → AlCl₂* + Cl*", "note": "Its own record lists a doubt. In its lowest product a bond of the surface's own has opened. Its reaction energy is for the product in which AlCl₂ goes to the Ge adatom and Cl to the Ge rest atom, and its other values are for a path on which AlCl₂ goes to the Ge rest atom and Cl to the Ge adatom.", "r²SCAN+rVV10": -1.04, "HSE06-D3(BJ)": -1.37, "rev-vdW-DF2": -0.72, "RPBE": -0.01}, {"member": "AsCl₃(g) → AsCl₂* + Cl*", "r²SCAN+rVV10": -1.86, "HSE06-D3(BJ)": -2.16, "rev-vdW-DF2": -1.54, "RPBE": -0.85}, {"member": "AsH₂C(CH₃)₃(g) → AsHC(CH₃)₃* + H*", "note": "Its reaction energy is for the product in which AsHC(CH₃)₃ goes to the Ge adatom and H to the Ge rest atom, and its other values are for a path on which AsHC(CH₃)₃ goes to the Ge rest atom and H to the Ge adatom.", "r²SCAN+rVV10": -1.33, "HSE06-D3(BJ)": -1.51, "rev-vdW-DF2": -0.98, "RPBE": -0.49}, {"member": "AsH₃(g) → AsH₂* + H*", "r²SCAN+rVV10": -1.14, "HSE06-D3(BJ)": -1.27, "rev-vdW-DF2": -0.8, "RPBE": -0.62}, {"member": "B(CH₃)₃(g) → B(CH₃)₂* + CH₃*", "note": "In its lowest product a fragment is also bonded to a further atom of the surface, and other members may have missed such a form. Its reaction energy is for the product in which B(CH₃)₂ goes to the Ge adatom and CH₃ to the Ge rest atom, and its other values are for a path on which B(CH₃)₂ goes to the Ge rest atom and CH₃ to the Ge adatom.", "r²SCAN+rVV10": -0.91, "HSE06-D3(BJ)": -1.07, "rev-vdW-DF2": -0.54, "RPBE": 0.2}, {"member": "BCl₃(g) → BCl₂* + Cl*", "r²SCAN+rVV10": -0.97, "HSE06-D3(BJ)": -1.16, "rev-vdW-DF2": -0.69, "RPBE": -0.17}, {"member": "BH₃(g) → BH₂* + H*", "note": "Its own record lists a doubt. In its lowest product a fragment is also bonded to a further atom of the surface, and other members may have missed such a form. Its reaction energy is for the product in which BH₂ goes to the Ge adatom and H to the Ge rest atom, and its other values are for a path on which BH₂ goes to the Ge rest atom and H to the Ge adatom.", "r²SCAN+rVV10": -1.81, "HSE06-D3(BJ)": -1.89, "rev-vdW-DF2": -1.38, "RPBE": -1.09}, {"member": "B₂H₆(g) → BH₃* + BH₃(g)", "r²SCAN+rVV10": 0.89, "HSE06-D3(BJ)": 0.88, "rev-vdW-DF2": 0.93, "RPBE": 1.08}, {"member": "Ga(CH₃)₃(g) → Ga(CH₃)₂* + CH₃*", "note": "Its reaction energy is for the product in which Ga(CH₃)₂ goes to the Ge adatom and CH₃ to the Ge rest atom, and its other values are for a path on which Ga(CH₃)₂ goes to the Ge rest atom and CH₃ to the Ge adatom.", "r²SCAN+rVV10": -1.81, "HSE06-D3(BJ)": -1.99, "rev-vdW-DF2": -1.37, "RPBE": -0.59}, {"member": "Ga(C₂H₅)₃(g) → Ga(C₂H₅)₂* + C₂H₅*", "note": "Its own record lists a doubt. In its lowest product a bond of the surface's own has opened. Its reaction energy is for the product in which Ga(C₂H₅)₂ goes to the Ge adatom and C₂H₅ to the Ge rest atom, and its other values are for a path on which Ga(C₂H₅)₂ goes to the Ge rest atom and C₂H₅ to the Ge adatom.", "r²SCAN+rVV10": -2.18, "HSE06-D3(BJ)": -2.42, "rev-vdW-DF2": -1.72, "RPBE": -0.53}, {"member": "GaCl₃(g) → GaCl₂* + Cl*", "r²SCAN+rVV10": -1.48, "HSE06-D3(BJ)": -1.75, "rev-vdW-DF2": -1.27, "RPBE": -0.72}, {"member": "GeCl₄(g) → GeCl₃* + Cl*", "note": "Its own record lists a doubt.", "r²SCAN+rVV10": -1.98, "HSE06-D3(BJ)": -2.29, "rev-vdW-DF2": -1.76, "RPBE": -0.97}, {"member": "GeH₃CH₃(g) → GeH₂CH₃* + H*", "note": "Its own record lists a doubt.", "r²SCAN+rVV10": -1.11, "HSE06-D3(BJ)": -1.33, "rev-vdW-DF2": -0.77, "RPBE": -0.3}, {"member": "GeH₃Cl(g) → GeH₃* + Cl*", "r²SCAN+rVV10": -1.43, "HSE06-D3(BJ)": -1.62, "rev-vdW-DF2": -1.15, "RPBE": -0.75}, {"member": "GeH₃C₄H₉(g) → GeH₂C₄H₉* + H*", "r²SCAN+rVV10": -1.27, "HSE06-D3(BJ)": -1.49, "rev-vdW-DF2": -0.94, "RPBE": -0.32}, {"member": "GeH₃SiH₃(g) → GeH₂SiH₃* + H*", "note": "Its own record lists a doubt.", "r²SCAN+rVV10": -1.23, "HSE06-D3(BJ)": -1.51, "rev-vdW-DF2": -0.9, "RPBE": -0.33}, {"member": "GeH₃SiH₃(g) → GeH₃* + SiH₃*", "note": "Its own record lists a doubt.", "r²SCAN+rVV10": -1.33, "HSE06-D3(BJ)": -1.58, "rev-vdW-DF2": -1.01, "RPBE": -0.58}, {"member": "GeH₄(g) → GeH₃* + H*", "r²SCAN+rVV10": -1.05, "HSE06-D3(BJ)": -1.24, "rev-vdW-DF2": -0.71, "RPBE": -0.36}, {"member": "Ge₂H₆(g) → GeH₃* + GeH₃*", "r²SCAN+rVV10": -1.34, "HSE06-D3(BJ)": -1.6, "rev-vdW-DF2": -1.02, "RPBE": -0.58}, {"member": "Ge₂H₆(g) → Ge₂H₅* + H*", "note": "Its own record lists a doubt. In RPBE another of its products lies lower. Its reaction energy is for the product in which Ge₂H₅ goes to the Ge rest atom and H to the Ge adatom, and its other values are for a path on which Ge₂H₅ goes to the Ge adatom and H to the Ge rest atom.", "r²SCAN+rVV10": -1.24, "HSE06-D3(BJ)": -1.52, "rev-vdW-DF2": -0.9, "RPBE": -0.33}, {"member": "H₂O(g) → OH* + H*", "r²SCAN+rVV10": -0.81, "HSE06-D3(BJ)": -0.75, "rev-vdW-DF2": -0.47, "RPBE": -0.3}, {"member": "H₂S(g) → SH* + H*", "r²SCAN+rVV10": -1.17, "HSE06-D3(BJ)": -1.24, "rev-vdW-DF2": -0.84, "RPBE": -0.66}, {"member": "H₂Se(g) → SeH* + H*", "r²SCAN+rVV10": -1.37, "HSE06-D3(BJ)": -1.47, "rev-vdW-DF2": -1.04, "RPBE": -0.86}, {"member": "In(CH₃)₃(g) → In(CH₃)₂* + CH₃*", "r²SCAN+rVV10": -1.8, "HSE06-D3(BJ)": -2.01, "rev-vdW-DF2": -1.4, "RPBE": -0.73}, {"member": "InCl₃(g) → InCl₂* + Cl*", "note": "Its own record lists a doubt.", "r²SCAN+rVV10": -1.73, "HSE06-D3(BJ)": -2.03, "rev-vdW-DF2": -1.51, "RPBE": -0.92}, {"member": "NH₃(g) → NH₂* + H*", "rev-vdW-DF2": -0.17, "RPBE": 0.02}, {"member": "P(SiH₃)₃(g) → P(SiH₃)₂* + SiH₃*", "r²SCAN+rVV10": -1.5, "HSE06-D3(BJ)": -1.86, "rev-vdW-DF2": -1.2, "RPBE": -0.45}, {"member": "PCl₃(g) → PCl₂* + Cl*", "note": "Its own record lists a doubt. In RPBE another of its products lies lower. Its reaction energy is for the product in which PCl₂ goes to the Ge rest atom and Cl to the Ge adatom, and its other values are for a path on which PCl₂ goes to the Ge adatom and Cl to the Ge rest atom.", "r²SCAN+rVV10": -1.72, "HSE06-D3(BJ)": -1.97, "rev-vdW-DF2": -1.39, "RPBE": -0.7}, {"member": "PH₂C(CH₃)₃(g) → PHC(CH₃)₃* + H*", "note": "Its reaction energy is for the product in which PHC(CH₃)₃ goes to the Ge adatom and H to the Ge rest atom, and its other values are for a path on which PHC(CH₃)₃ goes to the Ge rest atom and H to the Ge adatom.", "r²SCAN+rVV10": -1.13, "HSE06-D3(BJ)": -1.28, "rev-vdW-DF2": -0.77, "RPBE": -0.29}, {"member": "PH₂C(CH₃)₃(g) → PH₂* + C(CH₃)₃*", "note": "Its own record lists a doubt.", "r²SCAN+rVV10": -1.37, "HSE06-D3(BJ)": -1.59, "rev-vdW-DF2": -1.01, "RPBE": -0.42}, {"member": "PH₃(g) → PH₂* + H*", "r²SCAN+rVV10": -0.95, "HSE06-D3(BJ)": -1.12, "rev-vdW-DF2": -0.61, "RPBE": -0.27}, {"member": "Sb(CH₃)₃(g) → Sb(CH₃)₂* + CH₃*", "note": "Its own record lists a doubt.", "r²SCAN+rVV10": -1.64, "HSE06-D3(BJ)": -1.87, "rev-vdW-DF2": -1.28, "RPBE": -0.73}, {"member": "SbCl₃(g) → SbCl₂* + Cl*", "r²SCAN+rVV10": -1.68, "HSE06-D3(BJ)": -2.04, "rev-vdW-DF2": -1.38, "RPBE": -0.65}, {"member": "SbH₃(g) → SbH₂* + H*", "note": "Its own record lists a doubt.", "r²SCAN+rVV10": -1.33, "HSE06-D3(BJ)": -1.48, "rev-vdW-DF2": -0.98, "RPBE": -0.79}, {"member": "Si(SiH₃)₄(g) → Si(SiH₃)₃* + SiH₃*", "note": "In RPBE another of its products lies lower. Its reaction energy is for the product in which Si(SiH₃)₃ goes to the Ge rest atom and SiH₃ to the Ge adatom, and its other values are for a path on which Si(SiH₃)₃ goes to the Ge adatom and SiH₃ to the Ge rest atom.", "r²SCAN+rVV10": -1.66, "HSE06-D3(BJ)": -2.14, "rev-vdW-DF2": -1.34, "RPBE": -0.17}, {"member": "SiCl₄(g) → SiCl₃* + Cl*", "r²SCAN+rVV10": -1.27, "HSE06-D3(BJ)": -1.61, "rev-vdW-DF2": -1.04, "RPBE": -0.3}, {"member": "SiF₄(g) → SiF₃* + F*", "note": "Its own record lists a doubt.", "r²SCAN+rVV10": -0.05, "HSE06-D3(BJ)": -0.22, "rev-vdW-DF2": 0.12, "RPBE": 0.41}, {"member": "SiHCl₃(g) → SiCl₃* + H*", "r²SCAN+rVV10": -1.16, "HSE06-D3(BJ)": -1.47, "rev-vdW-DF2": -0.83, "RPBE": -0.12}, {"member": "SiHCl₃(g) → SiHCl₂* + Cl*", "note": "Its reaction energy is for the product in which SiHCl₂ goes to the Ge rest atom and Cl to the Ge adatom, and its other values are for a path on which SiHCl₂ goes to the Ge adatom and Cl to the Ge rest atom.", "r²SCAN+rVV10": -1.1, "HSE06-D3(BJ)": -1.4, "rev-vdW-DF2": -0.86, "RPBE": -0.25}, {"member": "SiH₂Br₂(g) → SiH₂Br* + Br*", "r²SCAN+rVV10": -1.31, "HSE06-D3(BJ)": -1.61, "rev-vdW-DF2": -1.05, "RPBE": -0.5}, {"member": "SiH₂Cl₂(g) → SiHCl₂* + H*", "r²SCAN+rVV10": -1.07, "HSE06-D3(BJ)": -1.34, "rev-vdW-DF2": -0.74, "RPBE": -0.16}, {"member": "SiH₂Cl₂(g) → SiH₂Cl* + Cl*", "r²SCAN+rVV10": -1.02, "HSE06-D3(BJ)": -1.28, "rev-vdW-DF2": -0.77, "RPBE": -0.29}, {"member": "SiH₂I₂(g) → SiH₂I* + I*", "r²SCAN+rVV10": -1.61, "HSE06-D3(BJ)": -1.97, "rev-vdW-DF2": -1.35, "RPBE": -0.7}, {"member": "SiH₃CH₃(g) → SiH₂CH₃* + H*", "note": "Its own record lists a doubt.", "r²SCAN+rVV10": -0.97, "HSE06-D3(BJ)": -1.19, "rev-vdW-DF2": -0.63, "RPBE": -0.18}, {"member": "SiH₃CH₃(g) → SiH₃* + CH₃*", "r²SCAN+rVV10": -0.87, "HSE06-D3(BJ)": -1.09, "rev-vdW-DF2": -0.54, "RPBE": -0.16}, {"member": "SiH₃Cl(g) → SiH₂Cl* + H*", "r²SCAN+rVV10": -0.98, "HSE06-D3(BJ)": -1.22, "rev-vdW-DF2": -0.65, "RPBE": -0.2}, {"member": "SiH₃Cl(g) → SiH₃* + Cl*", "r²SCAN+rVV10": -1.02, "HSE06-D3(BJ)": -1.23, "rev-vdW-DF2": -0.76, "RPBE": -0.39}, {"member": "SiH₄(g) → SiH₃* + H*", "r²SCAN+rVV10": -0.9, "HSE06-D3(BJ)": -1.09, "rev-vdW-DF2": -0.55, "RPBE": -0.23}, {"member": "Si₂Cl₆(g) → SiCl₃* + SiCl₃*", "r²SCAN+rVV10": -1.71, "HSE06-D3(BJ)": -2.13, "rev-vdW-DF2": -1.39, "RPBE": -0.46}, {"member": "Si₂Cl₆(g) → Si₂Cl₅* + Cl*", "note": "Its own record lists a doubt. In RPBE another of its products lies lower. Its reaction energy is for the product in which Si₂Cl₅ goes to the Ge rest atom and Cl to the Ge adatom, and its other values are for a path on which Si₂Cl₅ goes to the Ge adatom and Cl to the Ge rest atom.", "r²SCAN+rVV10": -1.36, "HSE06-D3(BJ)": -1.79, "rev-vdW-DF2": -1.12, "RPBE": -0.02}, {"member": "Si₂H₆(g) → SiH₃* + SiH₃*", "r²SCAN+rVV10": -1.31, "HSE06-D3(BJ)": -1.55, "rev-vdW-DF2": -0.97, "RPBE": -0.53}, {"member": "Si₂H₆(g) → Si₂H₅* + H*", "note": "Its own record lists a doubt.", "r²SCAN+rVV10": -1.08, "HSE06-D3(BJ)": -1.36, "rev-vdW-DF2": -0.74, "RPBE": -0.2}, {"member": "Si₃H₈(g) → SiH(SiH₃)₂* + H*", "r²SCAN+rVV10": -1.15, "HSE06-D3(BJ)": -1.49, "rev-vdW-DF2": -0.81, "RPBE": -0.08}, {"member": "Si₃H₈(g) → Si₂H₅* + SiH₃*", "r²SCAN+rVV10": -1.43, "HSE06-D3(BJ)": -1.74, "rev-vdW-DF2": -1.1, "RPBE": -0.45}, {"member": "Si₃H₈(g) → Si₃H₇* + H*", "r²SCAN+rVV10": -1.21, "HSE06-D3(BJ)": -1.58, "rev-vdW-DF2": -0.88, "RPBE": -0.08}, {"member": "Si₄H₁₀(g) → Si₂H₅* + Si₂H₅*", "r²SCAN+rVV10": -1.53, "HSE06-D3(BJ)": -1.91, "rev-vdW-DF2": -1.21, "RPBE": -0.34}, {"member": "SnCl₄(g) → SnCl₃* + Cl*", "r²SCAN+rVV10": -2.04, "HSE06-D3(BJ)": -2.4, "rev-vdW-DF2": -1.82, "RPBE": -1.03}, {"member": "SnH₄(g) → SnH₃* + H*", "note": "Its own record lists a doubt.", "r²SCAN+rVV10": -1.3, "HSE06-D3(BJ)": -1.52, "rev-vdW-DF2": -0.94, "RPBE": -0.56}]}]}